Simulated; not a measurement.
{"formula": "La2ScRh4Si3", "space_group": "P-4m2", "property": "Bader charges", "method": {"name": "r²SCAN, with Bader's analysis of the density", "program": "our DFT code", "known_error": "In our tests on over 100 crystals, our DFT code's and VASP's mean charges of an element differed by 0.01 e in the median, and by about 0.3 e at most, in perchlorates, where our DFT code's match a calculation with all the electrons."}, "notes": ["Sites are numbered by element in the order of the structure's list, and are given only where an element's atoms differ by 0.05 e or more.", "A Bader charge is not an oxidation state: in a salt it's usually smaller, and in an alloy it also counts how the atoms share the space.", "Our own script averages the atoms' charges, and gives any maximum of the density on a bond between two like atoms of a non-metal or metalloid to those atoms.", "Electrons between the atoms, as in an electride, count as an atom's unless the density has a maximum there."], "values": {"mean_charges_e": {"La": 1.53, "Sc": 1.46, "Rh": -1.18, "Si": 0.06}, "charges_of_unlike_sites_e": {"Rh1": -0.93, "Rh2": -0.97, "Rh3": -1.4, "Si1": -0.44, "Si2": 0.31}, "mean_basin_volumes_Å3": {"La": 20.6, "Sc": 10.8, "Rh": 21.1, "Si": 15.7}}, "structure": {"cell": {"a": 4.151, "c": 10.634}, "sites": [["La", "2g", 0, 0.5, 0.2582], ["Sc", "1a", 0, 0, 0], ["Rh", "1c", 0.5, 0.5, 0.5], ["Rh", "1d", 0, 0, 0.5], ["Rh", "2g", 0, 0.5, 0.8517], ["Si", "1b", 0.5, 0.5, 0], ["Si", "2g", 0, 0.5, 0.6181]], "relaxed_in": "r²SCAN", "starting_structure": "a calculated one from the Alexandria database"}, "ground_state": {"method": "r²SCAN", "program": "our DFT code", "energy_above_hull_meV_per_atom": 17, "magnetic_order": "none"}, "run_times": {"this_property": ["Our DFT code, r²SCAN single point with Bader charges (10 atoms, 486 k-points): 50 s on 4 vCPUs (AMD EPYC)."]}}